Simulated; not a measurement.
{"formula": "BaZnOSe", "space_group": "Cmcm", "property": "infrared spectrum", "method": {"name": "r²SCAN, from the harmonic vibrations at Γ and the Born charges", "program": "dft", "known_error": "In our tests of r²SCAN on 200 measured infrared and Raman lines of 41 crystals, half of the frequencies were within 1.6% and nine in ten within 7%, soft ones worst, but no intensity was compared with a measurement."}, "notes": ["By symmetry, the optical modes are 3Ag + 3B1g + 3B3g, seen in Raman spectra alone; 4B1u + 4B2u + 3B3u, seen in infrared spectra alone; and Au, seen in neither.", "Only a few kinds of bond are examined in naming a mode's motion, so it may also stretch others.", "The lines are at their harmonic, transverse frequencies. Stability away from Γ wasn't calculated. Intensities are areas, averaged over directions and for a mole of the formula as it's written. A relative one has the largest as 100, and is null where symmetry forbids the line. Brackets give the direction of the field that is absorbed. Only the main shares of the kinetic energy are given.", "The remaining notes are on the crystal's structure and ground state.", "The gap of an oxide of Zn, Cd, In or tetravalent Sn in r²SCAN is often half the real one."], "caution": "Some of these results are doubtful; see the notes after them.", "structure": {"cell": {"a": 4.082, "b": 13.255, "c": 6.187}, "sites": [["Ba", "4c", 0, 0.3977, 0.25], ["Zn", "4c", 0, 0.0932, 0.25], ["O", "4a", 0, 0, 0], ["Se", "4c", 0, 0.6934, 0.25]], "relaxed_in": "r²SCAN", "starting_structure": "a calculated one from the Open Quantum Materials Database"}, "values": {"infrared_active_lines": 11, "strongest_line_cm-1": 483, "its_intensity_km_per_mol": 428, "total_intensity_km_per_mol": 1829, "highest_polar_longitudinal_frequency_cm-1": 625, "lines": [{"frequency_cm-1": 58, "symmetry": "B1u (∥ c)", "relative_intensity": 13, "raman_active": false, "kinetic_energy": "O 54%, Zn 26%"}, {"frequency_cm-1": 60, "symmetry": "B1g", "relative_intensity": null, "raman_active": true, "kinetic_energy": "Ba 93%"}, {"frequency_cm-1": 80, "symmetry": "B3g", "relative_intensity": null, "raman_active": true, "kinetic_energy": "Ba 66%, Se 28%"}, {"frequency_cm-1": 87, "symmetry": "Ag", "relative_intensity": null, "raman_active": true, "kinetic_energy": "Ba 87%"}, {"frequency_cm-1": 93, "symmetry": "B3u (∥ a)", "relative_intensity": 24, "raman_active": false, "kinetic_energy": "Ba 54%, Se 27%, Zn 15%"}, {"frequency_cm-1": 104, "symmetry": "B1g", "relative_intensity": null, "raman_active": true, "kinetic_energy": "Se 48%, Zn 45%"}, {"frequency_cm-1": 111, "symmetry": "B2u (∥ b)", "relative_intensity": 25, "raman_active": false, "kinetic_energy": "Ba 53%, Se 32%"}, {"frequency_cm-1": 119, "symmetry": "B1u (∥ c)", "relative_intensity": 27, "raman_active": false, "kinetic_energy": "Se 59%, Ba 40%"}, {"frequency_cm-1": 131, "symmetry": "B3g", "relative_intensity": null, "raman_active": true, "kinetic_energy": "Se 72%, Ba 24%"}, {"frequency_cm-1": 140, "symmetry": "Ag", "relative_intensity": null, "raman_active": true, "kinetic_energy": "Se 81%"}, {"frequency_cm-1": 145, "symmetry": "B1u (∥ c)", "relative_intensity": 17, "raman_active": false, "kinetic_energy": "O 47%, Zn 45%"}, {"frequency_cm-1": 167, "symmetry": "Au", "relative_intensity": null, "raman_active": false, "kinetic_energy": "O 100%"}, {"frequency_cm-1": 183, "symmetry": "B3u (∥ a)", "relative_intensity": 91, "raman_active": false, "kinetic_energy": "O 80%, Zn 20%"}, {"frequency_cm-1": 193, "symmetry": "B2u (∥ b)", "relative_intensity": 11, "raman_active": false, "kinetic_energy": "Zn 58%, Se 39%"}, {"frequency_cm-1": 205, "symmetry": "B3g", "relative_intensity": null, "raman_active": true, "kinetic_energy": "Zn 90%"}, {"frequency_cm-1": 214, "symmetry": "B3u (∥ a)", "relative_intensity": 9, "raman_active": false, "kinetic_energy": "Se 47%, Zn 43%"}, {"frequency_cm-1": 216, "symmetry": "B1g", "relative_intensity": null, "raman_active": true, "kinetic_energy": "Zn 51%, Se 49%"}, {"frequency_cm-1": 238, "symmetry": "Ag", "relative_intensity": null, "raman_active": true, "kinetic_energy": "Zn 79%, Se 16%"}, {"frequency_cm-1": 281, "symmetry": "B2u (∥ b)", "relative_intensity": 50, "raman_active": false, "kinetic_energy": "O 94%"}, {"frequency_cm-1": 483, "symmetry": "B1u (∥ c)", "relative_intensity": 100, "raman_active": false, "kinetic_energy": "O 93%", "motion": "stretches Zn–O"}, {"frequency_cm-1": 596, "symmetry": "B2u (∥ b)", "relative_intensity": 59, "raman_active": false, "kinetic_energy": "O 96%", "motion": "stretches Zn–O"}]}, "ground_state": {"method": "r²SCAN", "program": "dft", "energy_above_hull_meV_per_atom": 25, "magnetic_order": "none"}, "notes_on_the_results": {"notes": ["The second strongest line, at 183 cm⁻¹, is 91% as strong as the strongest, so a small error could make them change places.", "The Born charges, as means over directions and each element's atoms, are 2.71 for Ba, 2.03 for Zn, −2.62 for O and −2.12 for Se. A line's dipole needn't follow from the mean Born charges, since their principal values run from −3.38 to −2.20 for O and from −2.66 to −1.68 for Se."]}, "run_times": {"this_property": ["r²SCAN DFPT Γ-point phonons, permittivity and Born charges with their ground state (8 atoms, 120 k-points, further k-points of its own for the field's response): 37 s on 16 vCPUs (AMD EPYC).", "r²SCAN DFPT Γ-point phonons with their ground state (8 atoms, 384 k-points): 39 s on 16 vCPUs (AMD EPYC).", "Together these used 20 vCPU-minutes."]}}